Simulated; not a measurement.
{"formula": "La4Zn3Sn", "space_group": "R-3m", "property": "orbital make-up of the electronic states", "method": {"name": "r²SCAN, with Löwdin's projections of the states", "program": "our DFT code", "known_error": "In our tests on 61 crystals, our DFT code and VASP agreed within 0.05 eV on a centre and 1 point on a share nine times in ten, but another choice of orbitals often changes a share by 10 to 60% of itself, and typically moves a centre by 0.1 eV, or by 0.3 for an early metal's d and 0.7 for a metal's p."}, "notes": ["Our DFT code projects the states on free atoms' orbitals, made orthogonal by Löwdin's method, and our own script averages over energy, so counts and shares are approximate.", "A shell's centre is the mean energy of the middle 80% of its filled states, over all its element's atoms, and its marks are the means around their 10% and 90% points. Its count includes its share of the bonds, so a formally empty shell has one too.", "In our tests against measurement (in arXiv:1505.05245 and arXiv:2007.11150), r²SCAN put the d states of Zn and Cd 1.6 to 3.2 eV too high.", "Energies are from the Fermi level, and states are counted down to −12 eV, or −17 for La 5d, Zn 3d, Sn 5s and Sn 5p. A shell may have gaps between its marks, so its centre is a mean and needn't be a level. Weight in a distant band can pull a mark far out, and the centre too.", "Densities of states are of both spins, and are converged to about 5%, except beside narrow peaks and in dips. Those at the Fermi level are averaged over about 0.1 eV, so beside a steep edge they take in its tail.", "The rest of the states lies in shells that aren't named, such as most elements' outer s, or in no orbital, as between the atoms. Most metals' empty p shells aren't projected on, so their neighbours' counts and shares take in part of that weight.", "The d shell of La is wide enough to take in part of the neighbours' states, so its weight in the filled states and at the Fermi level can be too high.", "The f shell of La is empty in the free atom, so its count is mixed in from other states, and its weight in the filled states and at the Fermi level depends much on the projection.", "These states are calculated without spin–orbit coupling, which would split Sn 5p."], "structure": {"cell": {"a": 5.373, "c": 26.734}, "sites": [["La", "6c", 0, 0, 0.121], ["La", "6c", 0, 0, 0.3704], ["Zn", "3a", 0, 0, 0], ["Zn", "6c", 0, 0, 0.2537], ["Sn", "3b", 0, 0, 0.5]], "relaxed_in": "r²SCAN", "starting_structure": "a calculated one from the Alexandria database"}, "values": {"filled_shells": {"La 5d": {"electrons_per_atom": 2.5, "centre_eV": -1.61, "lower_mark_eV": -4.8, "upper_mark_eV": -0.2}, "La 4f": {"electrons_per_atom": 0.2, "centre_eV": -0.99, "lower_mark_eV": -3.7, "upper_mark_eV": -0.1}, "Zn 3d": {"electrons_per_atom": 9.9, "centre_eV": -7.16, "lower_mark_eV": -7.3, "upper_mark_eV": -7.0}, "Sn 5s": {"electrons_per_atom": 1.4, "centre_eV": -7.18, "lower_mark_eV": -7.5, "upper_mark_eV": -5.6}, "Sn 5p": {"electrons_per_atom": 2.9, "centre_eV": -1.75, "lower_mark_eV": -3.1, "upper_mark_eV": -0.7}}, "states_at_the_fermi_level_per_eV_per_atom": 1.07, "mean_states_per_eV_per_atom_in_ranges_from_the_fermi_level": {"−1.5 to 0 eV": 0.72, "−0.3 to 0 eV": 1.05, "0 to 0.3 eV": 0.76, "0 to 1.5 eV": 1.09}, "shares_at_the_fermi_level_percent": {"La 5d": 72, "La 4f": 7, "Sn 5p": 4, "Zn 3d": 1, "the rest": 16}, "states_at_the_fermi_level_per_eV_per_atom_of_its_element": {"La 5d": 1.53, "La 4f": 0.14, "Zn 3d": 0.017, "Sn 5s": 0.038, "Sn 5p": 0.35}}, "ground_state": {"method": "r²SCAN", "program": "our DFT code", "energy_above_hull_meV_per_atom": 53, "magnetic_order": "none"}, "notes_on_the_results": {"notes": ["Within 1.5 eV of the Fermi level the density of states, per eV and atom and averaged over about 0.1 eV, is highest (1.79) at +1.10 eV. Within 1.5 eV of the Fermi level it is lowest (0.30) at +0.50 eV."]}, "run_times": {"this_property": ["Our DFT code, r²SCAN single point with density of states (8 atoms, 8×8×8 k-mesh, 14×14×14 k-mesh for the density of states): 32 s on 16 vCPUs (AMD EPYC)."]}}